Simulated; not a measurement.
{"material": "amorphous Sn₄₄In₂₉Zn₁₇W₁₀ oxide", "nominal_atomic_percent": {"In": 10.41, "O": 64.09, "Sn": 15.8, "W": 3.59, "Zn": 6.1}, "how_its_cells_were_made": "The learned potential PET-MAD-S 1.6 cooled 6 melts of about 100 atoms (starting temperature 3400 to 4000 K) at 74 to 89 K/ps, with its pressure corrected to DFT's, to 45% of their starting temperature, and then to 300 K in a few ps. VASP, in r²SCAN+rVV10 without spin, then relaxed each glass's atoms and volume at 0 K. Springs kept the hot anions from pairing. So fast a quench leaves more disorder than a real glass has, and the composition may really crystallise or unmix.", "cell": "Number 3 of 6. One cell's values scatter about the glass's.", "atoms_in_the_cell": {"In": 10, "O": 63, "Sn": 15, "W": 4, "Zn": 6}, "structure": {"method": "A learned potential's quench, last relaxed in r²SCAN+rVV10 by our DFT code.", "cubic_cell_side_angstrom": 10.759, "positions_angstrom": {"In": [[4.72, 8.14, 9.75], [1.76, 2.62, 7.45], [10.62, 1.03, 9.91], [2.46, 3.41, 3.94], [8.08, 5.27, 2.86], [6.61, 10.23, 7.76], [2.94, 2.55, 0.5], [7.34, 0.17, 3.09], [0.18, 5.23, 1.1], [2.78, 6.64, 2.25]], "O": [[7.28, 0.97, 1.2], [7.05, 6.4, 4.39], [5.78, 4.11, 4.35], [2.56, 8.26, 6.22], [10.58, 8.48, 7.05], [1.54, 7.09, 4.0], [3.91, 2.36, 5.11], [2.85, 10.69, 4.64], [6.34, 1.43, 4.45], [3.77, 6.74, 8.26], [1.22, 6.89, 8.97], [4.46, 9.61, 8.33], [0.91, 2.02, 3.49], [2.43, 4.54, 7.83], [4.69, 5.73, 2.6], [2.99, 8.72, 2.58], [1.33, 4.9, 2.9], [6.3, 1.18, 8.85], [0.87, 10.09, 8.69], [9.82, 6.48, 2.6], [9.3, 1.0, 3.51], [6.29, 8.21, 6.94], [10.49, 2.3, 8.06], [0.07, 10.13, 0.54], [9.63, 7.5, 4.86], [7.56, 3.22, 2.87], [8.55, 9.02, 1.42], [1.85, 1.75, 9.63], [3.77, 3.07, 2.3], [5.3, 9.21, 0.74], [0.31, 9.6, 3.4], [4.2, 0.84, 10.63], [10.2, 1.95, 0.99], [2.72, 9.27, 10.39], [5.27, 10.47, 5.99], [1.12, 7.11, 0.95], [8.57, 2.46, 9.73], [7.08, 6.51, 1.41], [6.43, 3.59, 0.52], [9.75, 4.79, 8.6], [4.89, 0.17, 2.96], [1.71, 4.33, 0.05], [3.29, 5.26, 5.03], [9.06, 4.54, 0.98], [5.47, 5.7, 6.43], [2.2, 0.74, 1.63], [8.39, 6.61, 7.14], [9.61, 7.59, 9.8], [1.03, 3.34, 5.64], [7.14, 3.99, 8.13], [6.99, 9.21, 9.6], [0.56, 5.96, 6.39], [7.76, 9.12, 3.98], [9.54, 4.29, 4.29], [10.74, 0.53, 6.03], [3.81, 6.56, 0.25], [8.65, 2.71, 6.28], [4.32, 4.1, 10.06], [6.31, 6.56, 9.75], [9.17, 0.04, 8.71], [4.63, 7.61, 4.65], [8.4, 9.8, 6.55], [3.07, 1.08, 7.31]], "Sn": [[0.28, 0.58, 2.26], [7.79, 7.91, 5.66], [2.05, 8.93, 4.35], [5.52, 5.41, 0.63], [3.7, 10.18, 1.41], [8.28, 2.7, 1.03], [7.79, 7.84, 0.01], [10.19, 6.69, 7.97], [0.8, 8.52, 10.31], [0.07, 5.81, 4.4], [2.56, 6.25, 6.67], [10.22, 2.33, 4.85], [3.0, 0.1, 9.0], [9.45, 8.42, 3.06], [2.8, 5.46, 9.57]], "W": [[4.51, 0.74, 4.73], [8.87, 3.31, 8.17], [10.09, 10.18, 7.29], [5.16, 5.87, 4.69]], "Zn": [[5.61, 3.04, 2.66], [6.24, 0.11, 10.57], [7.2, 3.07, 5.05], [6.64, 6.05, 7.9], [4.45, 8.65, 6.5], [5.81, 2.92, 9.38]]}}, "density": {"method": "The volume that VASP's r²SCAN+rVV10 gave after the learned potential's quench.", "known_error": "It was 4% from the measured density (root mean square) in 45 oxide glasses and dense films.", "g_per_cm3": 6.75}, "thermal_conductivity": {"method": "Calculated by the harmonic theory of Allen and Feldman, in r²SCAN+rVV10 without spin, by our plane-wave PAW DFT code. That relaxed the cell's atoms again at its volume, to 0.003 eV/Å, and found its force constants by perturbation theory, at 500 eV and Γ. They were interpolated to 4×4×4 wavevectors, with the long-ranged forces of the Born charges. A mode's diffusivity sums its couplings to the others by the heat flux, and we gave that sum's delta function a Gaussian's standard deviation of 1 meV, which is four spacings of the lower half of the modes. The modes have Bose–Einstein statistics, and the structure is frozen at every temperature. Anharmonicity, the long free paths of sound waves, any electrons' heat and a film's interfaces are left out.", "known_error": "It usually reads low, and it failed its check on films. For about 55 bulk oxide glasses at room temperature, it gave a median 0.8 of the measured value, and 0.65 to 1.1 for eight in ten. About a quarter of those were measured as diffusivities, which we multiplied by our own heat capacities. For 19 oxide and nitride films the median was 0.8 too, but that range was 0.5 to 1.6, and it predicted the changes between one laboratory's films no better than assuming none. In–Zn and In–Ga–Zn oxides read 0.45 to 0.75, and no oxide of Hf or Zr could be checked. Other temperatures are nearly unchecked, and the cold values can be much lower still, as Si₃N₄'s was at 100 K.", "at_300_k_w_per_m_k": 0.785, "along_x_y_and_z_at_300_k_w_per_m_k": [0.76, 0.808, 0.786], "by_temperature_w_per_m_k": {"100 K": 0.437, "150 K": 0.577, "200 K": 0.672, "250 K": 0.738, "300 K": 0.785, "400 K": 0.842, "500 K": 0.873, "600 K": 0.892}}, "dielectric_response": {"method": "Perturbation theory in r²SCAN+rVV10 by our DFT code, on a shifted 2×2×2 mesh, with the ions' part from the harmonic modes at Γ. One soft mode can dominate that part in a cell.", "known_error": "These weren't themselves checked against measurements. In 356 oxide cells both constants were a median 2% above those of a method in VASP, whose static constant erred by about 25% against measured oxides. That one was 1.6 to 1.8 times too high for five of nine films with much La or Zr, and only 0.4 to 0.6 of the four highest measured constants, those of Nb₂O₅, SrTa₂O₆, LaLuO₃ and a bismuth borate.", "electronic_dielectric_constant": 4.4, "static_dielectric_constant": 19.0, "mean_born_charges_e": {"In": 3.4, "O": -2.14, "Sn": 4.19, "W": 5.97, "Zn": 2.32}}, "run_times": ["r²SCAN+rVV10 relaxation, perturbation theory with a field and Allen–Feldman sums in our DFT code (98 atoms): 774 s on 16 vCPUs (AMD EPYC)."]}